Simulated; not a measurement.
{"formula": "Na2ScPuS4", "space_group": "P2/m", "property": "effective masses", "method": {"name": "r²SCAN without spin–orbit coupling or phonons, as the bare bands' conductivity masses, averaged over each edge's carriers at 300 K", "program": "The DFT code and BoltzTraP2 26.3.1"}, "notes": ["A carrier's mass is the harmonic mean over directions.", "The distance to the next band is the least at one k-point, among the states within 0.1 eV of the edge.", "The moments are held in their order, which a real crystal may have lost at 300 K. Another order, even of nearly the same energy, can halve or double a heavy mass.", "Values are capped at 50 mₑ. A heavier mass is only rough, and the interpolation's noise can make it far too light.", "In reality an actinide's 5f bands are much changed by spin–orbit coupling and by correlation, which are left out, so the figures for any edge that is made of them are only a rough guide.", "The remaining notes are on the crystal's structure and ground state.", "A partly filled 5f shell has several states in r²SCAN, and a calculation can end in one that is up to 0.1 eV per atom above the lowest, with another gap and another ranking of the magnetic orders.", "r²SCAN puts the filled 5f levels of plutonium too high and the empty ones too low, so the real gap may be much wider than r²SCAN's.", "With spin–orbit coupling a gap in r²SCAN is usually too narrow, so it needn't be nearer the real one than the gap without.", "r²SCAN can choose the wrong magnetic order, or give one to a crystal that really has none."], "caution": "Some of these results are doubtful; see the notes after them.", "structure": {"cell": {"a": 6.84, "b": 3.914, "c": 6.952, "beta": 108.86}, "sites": [["Na", "1a", 0, 0, 0], ["Na", "1e", 0.5, 0.5, 0], ["Sc", "1f", 0, 0.5, 0.5], ["Pu", "1g", 0.5, 0, 0.5], ["S", "2m", 0.2253, 0, 0.7199], ["S", "2n", 0.2395, 0.5, 0.2727]], "relaxed_in": "r²SCAN", "starting_structure": "a calculated one from the Alexandria database"}, "values": {"electron_mass_mₑ": 9.0, "electron_masses_by_direction_mₑ": {"along b": 5.1, "at 2° from a": 7.8, "at 2° from the normal to the ab plane": "over 50"}, "electron_density_of_states_mass_mₑ": 13, "effective_density_of_conduction_states_at_300_K_per_cm3": 1.2e+21, "distance_to_the_next_conduction_band_of_its_spin_eV": 0.05, "hole_mass_mₑ": 16, "hole_masses_by_direction_mₑ": {"at 4° from a": 8.4, "along b": 24, "at 4° from the normal to the ab plane": 40}, "hole_density_of_states_mass_mₑ": 7.5, "effective_density_of_valence_states_at_300_K_per_cm3": 5.2e+20, "distance_to_the_next_valence_band_of_its_spin_eV": 0.16}, "ground_state": {"method": "r²SCAN", "program": "dft", "energy_above_hull_meV_per_atom": 22, "magnetic_order": "antiferromagnetic"}, "notes_on_the_results": {"notes": ["Electrons: 5.06 mₑ along b, 7.82 at 2° from a and 160 at 2° from the normal to the ab plane, with a harmonic mean of 9.04. Their density-of-states mass, with all bands and valleys, is 12.9 mₑ. At the edge's own wavevector, the next band of its spin lies 0.23 eV higher. Among the states within 0.1 eV of the edge, that vertical distance falls to about 0.05 eV.", "The gap of these bands, 0.85 eV, is well under HSE06's, 2.19, so their edges may be other states than the real ones, or have other shapes.", "The magnetic cell is twice as large as the crystal's primitive cell. That folds the bands, so the next band can be the same one, brought from another wavevector.", "The remaining notes are on the crystal's structure and ground state.", "The ground state's moments on plutonium are the spins alone, without the orbital moments that spin–orbit coupling brings. The real moments on plutonium, and their order, may be quite different, or they may vanish."], "on_the_method": {"known_error": "We have no test on magnets or on bands as narrow as its electrons' and holes', whose masses depend strongly on the functional, and whose real carriers often hop as small polarons."}}, "run_times": {"this_property": ["r²SCAN single point with band energies, 6 runs (16 atoms, 120 k-points, spin-polarised): from 58 s (bands at 1 k-point) to 2.9 min (bands at 320 k-points) on 16 vCPUs (Intel Xeon), summing to 11 min.", "BoltzTraP2, band interpolation and Boltzmann transport (16 atoms, 16 bands, 424 irreducible k-points): 10 s on 4 vCPUs (AMD EPYC).", "Together these used 3.0 vCPU-hours."]}}